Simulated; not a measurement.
{"formula": "TaVCo", "space_group": "Amm2", "property": "altermagnetism and spin splitting", "method": {"name": "r²SCAN", "program": "dft", "known_error": "Its classing of a given order agreed with a second analysis for all 137 antiferromagnets in our tests, so it is as sure as the calculated order and structure."}, "notes": ["The values leave out spin–orbit coupling.", "The remaining notes are on the crystal's structure and ground state.", "r²SCAN puts the magnetic metals Cr, Fe and Co too low in energy beside many of their compounds, so one that has been made can seem unstable, most of all where that element is among its competing phases.", "r²SCAN can give a metal moments that are too large, or that the real one lacks, and can choose the wrong order."], "structure": {"cell": {"a": 7.994, "b": 4.933, "c": 8.388}, "sites": [["Ta", "4c", 0.194, 0, 0], ["Ta", "4c", 0.3153, 0, 0.3351], ["V", "2a", 0, 0, 0.4933], ["V", "2b", 0.5, 0, 0.8255], ["V", "4d", 0, 0.2456, 0.2486], ["Co", "4c", 0.2543, 0, 0.664], ["Co", "4e", 0.5, 0.2433, 0.0753]], "relaxed_in": "r²SCAN", "starting_structure": "a calculated one from the Materials Project"}, "values": {"is_altermagnet": false, "largest_spin_moment_within_a_sphere_μB": 1.41, "best_other_order_less_best_altermagnet_meV_per_magnetic_atom": -27}, "ground_state": {"method": "r²SCAN", "program": "dft", "energy_above_hull_meV_per_atom": 29, "magnetic_order": "antiferromagnetic"}, "notes_on_the_results": {"notes": ["In the calculated order, spins are parallel out to 3.93 Å, and opposed in all of the Co1–Co1 pairs at 4.07 Å and in none of the Co1–Co2 pairs at 4.15 Å. An element's sites are numbered as they come in the structure. The real crystal's pattern can be another.", "It isn't an altermagnet, since a translation takes one spin's atoms to the other's, which makes the two spins' bands the same at every k-point. Of the orders that were searched, the best altermagnet lies 27 meV per Co higher. That compares the best order of each sort on the structure and k-points of the search's rougher runs, and so leaves out what each gains by relaxing.", "The remaining notes are on the crystal's structure and ground state.", "Another structure of this formula, one from OQMD in space group Amm2 too but with its atoms arranged differently, lies 12 meV per atom below the crystal."]}}